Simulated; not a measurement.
{"formula": "Ra3SrPo4", "space_group": "Cmmm", "property": "refractive index and optical absorption", "method": {"name": "r²SCAN with spin–orbit coupling, by independent particles, with the shift that would give HSE06's gap without the coupling, and without excitons, local fields or phonons", "program": "dft", "known_error": "In our tests it missed 15 measured gaps of compounds of Tl, Pb or Bi by 0.4 eV on average, mostly too low, and eight refractive indices were 4% too high."}, "notes": ["Each transition is smeared by 0.1 eV, which limits how well an onset is placed.", "The remaining notes are on the crystal's structure and ground state.", "Nearly all the compounds of Po and Ra from which the hull is built are copies of like elements' compounds, so a missing competing phase is likelier than usual.", "Without spin–orbit coupling, the gap in r²SCAN+rVV10 of a compound of Pb, Bi or Po can be far wider than the real one, as it is in PbTe and Bi₂Te₃.", "With spin–orbit coupling a gap in r²SCAN+rVV10 is usually too narrow, so it needn't be nearer the real one than the gap without."], "caution": "Some of these results are doubtful; see the notes after them.", "structure": {"cell": {"a": 10.217, "b": 14.443, "c": 5.106}, "sites": [["Ra", "2a", 0, 0, 0], ["Ra", "4f", 0.25, 0.25, 0.5], ["Sr", "2b", 0.5, 0, 0], ["Po", "4h", 0.2629, 0, 0.5], ["Po", "4i", 0, 0.2568, 0]], "relaxed_in": "r²SCAN+rVV10", "starting_structure": "a guess, made by putting other elements into another crystal's structure, with its cell estimated from like compounds, by learned potentials and a fit to DFT's volumes"}, "values": {"refractive_index_at_long_wavelengths": 2.55, "electronic_permittivity": 6.49, "refractive_index_at_589_nm": 3.04, "refractive_index_at_589_nm_by_polarisation": {"along a": 3.06, "along b": 3.03, "along c": 3.04}, "birefringence_at_long_wavelengths": 0.005, "birefringence_at_589_nm": 0.033, "abbe_number": null, "onset_of_direct_absorption_at_1_per_μm_eV": 1.72, "onset_above_band_gap_eV": 0.28, "onset_of_direct_absorption_at_10_per_μm_eV": 2.16, "direct_absorption_at_589_nm_per_μm": 8.4, "efficiency_of_an_ideal_solar_cell_0.5_μm_thick_by_direct_absorption_percent": 25.9}, "ground_state": {"method": "r²SCAN+rVV10", "program": "dft", "energy_above_hull_meV_per_atom": 19, "magnetic_order": "none"}, "notes_on_the_results": {"notes": ["Every transition is moved up by 0.18 eV, which without the coupling would make the least direct gap 2.17 eV, as in HSE06. The coupling narrows r²SCAN's least direct gap by 0.73 eV, to 1.26 eV, which the shift makes 1.44 eV. It narrows r²SCAN's band gap by 0.73 eV, and the same change turns the 2.17 eV in HSE06 into 1.44 eV.", "Up to 8 eV, the mean ε₂, smoothed by 0.1 eV, has peaks of 7.4 at 4.6 eV and 7.3 at 5.3 eV.", "Light of 589 nm lies above the direct gap, so the index there is the real part of a complex one, which we haven't tested and which can change fast with the wavelength. The mean index rises by 0.0894 from 656 to 486 nm, for an Abbe number of 22.8, which doesn't count, since the crystal absorbs at or near those wavelengths.", "Sunlight (AM1.5G) offers 31.2 mA/cm² above the band gap of 1.44 eV, of which a film 500 nm thick on a mirror, with no reflection at its front, absorbs 24.8. With only the radiative loss of a perfect absorber with that gap, a film's efficiency would be 25.9%.", "Without the coupling, by the same functional and shift, absorption would reach 1 per μm at 2.38 eV, which is 0.21 eV above its band gap of 2.17 eV; the index at 589 nm would be 2.78; a film's efficiency would be 15.0%."]}, "run_times": {"this_property": ["r²SCAN single point, 2 runs (8 atoms): 7 s (32 k-points) and 15 s (120 k-points) on 4 vCPUs (AMD EPYC).", "r²SCAN single point with band energies, 2 runs (8 atoms, 32 k-points): 9 s (bands at 8 k-points) and 16 s (bands at 33 k-points) on 4 vCPUs (AMD EPYC).", "HSE06 single point with band energies (8 atoms, 45 k-points, bands at 2 k-points): 15 s on 32 vCPUs (AMD EPYC).", "r²SCAN+SOC single point with band energies (8 atoms, 32 k-points, with a search for the band edges over many further k-points): 9.5 min on 16 vCPUs (Intel Xeon).", "r²SCAN+SOC single point with independent-particle optics (8 atoms, 54 k-points, 1,458-point k-mesh for the optics, 164 empty bands): 20 min on 32 vCPUs (AMD EPYC).", "r²SCAN single point with independent-particle optics (8 atoms, 54 k-points, 1,458-point k-mesh for the optics, 82 empty bands): 1.9 min on 16 vCPUs (AMD EPYC).", "r²SCAN single point with independent-particle optics (8 atoms, 54 k-points, 82 empty bands, k·p interpolation between the k-points): 4.9 min on 4 vCPUs (AMD EPYC).", "Together these used 14 vCPU-hours."]}}